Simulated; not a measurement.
{"formula": "C6H4Cu2N2S2", "space_group": "Ama2", "property": "large polarons", "method": {"name": "r²SCAN+rVV10, by Fröhlich's model and Feynman's solution of it, from the band masses, the Born charges and the vibrations at Γ, with the response to a field in r²SCAN", "program": "dft", "known_error": "In our tests on six simple semiconductors and halides, the electrons' coupling lay within 20% of the value that follows from measurements in five (listed by Devreese, arXiv:cond-mat/0004497) and was half of it in CuCl (whose measured phonon we took from memory), and holes, edges of d or f bands and compounds of Pb, Bi or Po weren't tested."}, "notes": ["Masses are in electron masses, at the polar phonons' energy from each band edge, and α is the Fröhlich coupling. The model leaves out short-range forces, which can trap a carrier whatever its α.", "Here k is in the reciprocal vectors of the cell that is given.", "The remaining notes are on the crystal's structure and ground state.", "r²SCAN+rVV10 puts Cu's and Ag's filled d levels too high, so such a compound's gap is typically 0.6 to 1.1 eV too narrow, and can close."], "caution": "Some of these results are doubtful; see the notes after them.", "structure": {"cell": {"a": 7.119, "b": 8.472, "c": 12.84}, "sites": [["Cu", "4a", 0, 0, 0], ["Cu", "4b", 0.25, 0.1374, 0.4354], ["C", "4a", 0, 0, 0.237], ["C", "4b", 0.25, 0.1219, 0.7639], ["C", "4b", 0.25, 0.1662, 0.6605], ["C", "4b", 0.25, 0.353, 0.207], ["C", "4b", 0.25, 0.4077, 0.1056], ["C", "4b", 0.25, 0.4616, 0.2884], ["N", "4a", 0, 0, 0.1456], ["N", "4b", 0.25, 0.0621, 0.5814], ["H", "4b", 0.25, 0.2115, 0.8241], ["H", "4b", 0.25, 0.2274, 0.222], ["H", "4b", 0.25, 0.2896, 0.6391], ["H", "4b", 0.25, 0.3257, 0.0405], ["S", "4a", 0, 0, 0.3645], ["S", "4b", 0.25, 0.4006, 0.4202]], "relaxed_in": "r²SCAN+rVV10", "starting_structure": "a measured one from the Crystallography Open Database"}, "values": {"electron_frohlich_coupling": null, "electron_polaron_binding_meV": null, "electron_polaron_mass_m_e": null, "hole_frohlich_coupling": null, "hole_polaron_binding_meV": null, "hole_polaron_mass_m_e": null, "mean_longitudinal_polar_phonon_meV": null}, "ground_state": {"method": "r²SCAN+rVV10", "program": "dft", "energy_above_hull_meV_per_atom": 237, "magnetic_order": "none"}, "notes_on_the_results": {"notes": ["A polar vibration is so soft that the coupling depends on small errors in the forces. The lowest polar one lies at 22 cm⁻¹, and its kinetic energy is 79% S and 10% Cu. Adding (2.5 meV)² to the square of each vibration's energy changes the coupling by more than our limit of 8%.", "ε∞ is 4.42 and ε₀ is 5.01, and 1/ε∞ − 1/ε₀, as a mean over directions, is 0.0295. The longitudinal polar modes that screen most lie between 3 and 102 meV. One mean stands for them only roughly. Of all this, only ε∞ counts as a value.", "Electrons, at the zone-boundary point k = (0, 0, 1): the conductivity mass is 1.4, and α uses ⟨√m⟩² = 1.6. Summed over the polar modes, α is 1.39, and with a mean phonon of 16 meV the length √(ħ/2mω) is 12.0 Å. The polaron is bound by 23.1 meV, and its mass is 1.8. By direction and band, the masses run from about 0.66 to 3.2 or more, so one mass stands for them only roughly. None of these numbers for the electrons counts as a value, since they rest on that soft vibration.", "Holes, at a point near k = (0, 0, 0.76): the conductivity mass is 1.1, and α uses ⟨√m⟩² = 1.3. Summed over the polar modes, α is 0.97, and with a mean phonon of 18 meV the length √(ħ/2mω) is 12.7 Å. The polaron is bound by 18.0 meV, and its mass is 1.4. With the band's anisotropy, the coupling is taken to add to the polaron's mass as α = 1.41 would in a round band. By direction and band, the masses run from about 0.57 to 3.0 or more, so one mass stands for them only roughly. None of these numbers for the holes counts as a value, since they rest on that soft vibration.", "The lowest vibration at Γ, at 22 cm⁻¹, is too near zero to tell whether the crystal would distort.", "The stiffness against its softest strain is too small, or too uncertain, to tell whether the structure is mechanically stable."]}, "run_times": {"this_property": ["r²SCAN+rVV10 finite-difference Γ-point phonons with their ground state (32 atoms, 48 k-points): 14 min on 16 vCPUs (Intel Xeon).", "r²SCAN DFPT permittivity and Born charges with their ground state (32 atoms, 48 k-points, further k-points of its own for the field's response): 56 s on 16 vCPUs (Intel Xeon).", "r²SCAN+rVV10 single point with band energies, 2 runs (32 atoms, 36 k-points): 36 s (bands at 56 k-points) and 44 s (bands at 106 k-points) on 16 vCPUs (Intel Xeon).", "r²SCAN+rVV10 single point with band energies (32 atoms, 36 k-points, bands at 1 k-point): 34 s on 4 vCPUs (Intel Xeon).", "Together these used 4.4 vCPU-hours."]}}